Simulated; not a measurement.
{"film": "amorphous In–Ga–Zn oxide (In:Ga:Zn = 1:3:2)", "defect": "an oxygen vacancy", "method": "Plane-wave PAW DFT in VASP 6.6.1, with the potentials In_d, Ga_d_GW, Zn, O and H, at 450 eV, in a periodic amorphous cell of about 72 metal atoms, made self-consistent at the one k-point (¼, ¼, ¼). Each run begins with a rough one in PBEsol, which in a charged cell gives a BRMIX warning, as it starts from neutral atoms. Every run is a single point at a structure that r²SCAN relaxed in our DFT code, in a cell that a learned potential had quenched. A defect's structure is a minimum from a search about one site. It needn't be the lowest there, nor its charge the stable one. The cell has one defect for about 100 O, and a uniform background cancels any charge. Its O are matched to the perfect film's by the least movement, which also names any vacant site, and a distance from the defect is from the nearest of that site and its H. The O K edge is the absorption of X-rays by one O's 1s electron, in the dipole approximation, as the mean of three polarisations. The cell is made self-consistent, without spin, with a whole 1s electron or half of one taken from that O and from the cell, in the meta-GGA r²SCAN or LAK. With that density held, the empty levels are found at four special k-points. A line's energy is its level, plus the cost in total energy of the whole hole in the same functional, plus one constant for each method, which puts crystalline ZnO's highest peak at 537.6 eV, the median of seven published spectra, which span 1.1 eV. Lines are Gaussians, 1 eV wide at half height, and there are no vibrations or excitations of a second electron. Everything is for 528 to 548 eV. The edge is where the cross-section first reaches 0.25 Mb, the mean energy is weighted by it, and a peak is a maximum that stands out by 3% of the highest. An initial-state shift is the depth of r²SCAN's 1s level with no hole, less the mean in the perfect cell. For that, the levels of the half of the atoms that lie furthest from the defect are aligned with the perfect cell's. The O is the hydroxyl's, or at a vacancy the one within 4 Å whose level the vacancy changes most, up or down. It's compared with the O at the same site of the perfect film. A film's spectrum would be the mean over all its O. In, Ga and Zn count as bonded to O within 2.65, 2.35 and 2.5 Å, and to H within 2.45, 2.2 and 2.25, and H to O within 1.3.", "film's_making": "The film is modelled by 8 cubic, periodic and stoichiometric cells of 168 atoms, with no surface and no hydrogen of their own. A learned potential cooled each from a melt, at 10 K/ps from 1,900 to 700 K, at no pressure. r²SCAN relaxed the cells to zero pressure, though a cube keeps a shear stress of about 1 GPa, and aged them: it put a vacancy (neutral, and +2) or a proton at each O, or a hydride beside each metal atom, relaxed, undid that and relaxed again, and kept any form that was over 0.04 eV lower with no O–O or metal–metal bond. A wider search can still find lower ones. A sputtered or ALD film isn't made so, and its structure may differ.", "known_errors": "At three sites in r²SCAN with a whole hole, a 3×3×3 mesh in place of the four k-points changed the cross-section by 1% on average, and moved the edge and peaks by at most 0.1 eV, though a faint peak can come or go. No larger cell was tried, and no second code has repeated a spectrum.", "lab_check": "Six measured peaks of crystalline β-Ga₂O₃, In₂O₃ and Mg(OH)₂ were compared with our nearest ones. On the scale that we had fixed beforehand, from the highest peaks of ZnO and MgO, r²SCAN's with a whole hole were 1.0 eV off on average, or 30% of the peaks' spacing, which misses our bar of 15%. That matched different peaks of MgO, so after seeing the spectra we set the scale here on ZnO alone. On it the miss is 0.5 eV (15%) with a whole hole in either functional, which is no fresh test. Half a hole does as well on the oxides, but gives no separate first peak in the hydroxide. The heights weren't checked, and we found no measured spectrum of a film like these or of a defect.", "series": "O K edges: oxygen vacancies in amorphous In–Ga–Zn oxide (In:Ga:Zn = 1:3:2)", "cell": {"name": "cell 7, site 155", "atoms_with_no_defect": "In12 Ga36 Zn24 O96", "side_Å": 12.93, "film's_density_g/cm³": 5.48}, "charge": "0", "metals_about_the_vacant_site_in_the_perfect_film": "InGa2Zn", "atoms_within_4_Å_of_the_defect_or_described_below,_by_their_numbers_in_this_cell,_xyz_in_Å": "the vacant site: 0.00 0.00 0.00; In 11: -1.56 -0.19 -0.04; Ga 34: 0.63 -1.65 1.01; Zn 49: 0.08 2.02 0.39; Ga 31: 1.50 0.07 -1.67; O 141: 1.75 -1.34 -0.54; O 127: 1.55 1.76 -0.89; O 139: -0.43 -1.32 2.54; O 162: -2.63 0.64 1.60; O 91: -2.70 0.71 -1.52; O 79: 0.28 -3.33 0.33; O 147: 0.76 0.18 -3.31; O 154: -2.75 -2.01 0.18; O 102: -1.47 3.11 0.11; O 153: 1.10 2.77 1.89; Zn 51: -1.48 0.37 3.22; O 92: 2.16 -1.92 2.10; Zn 48: 1.50 -0.37 3.35; O 99: 2.85 0.53 2.31; O 126: -0.47 2.74 -2.62; Zn 66: -2.26 2.66 -1.68; Ga 12: 1.50 -3.40 -1.11; O 163: 0.49 -2.91 -2.60; Zn 71: 3.57 1.57 -0.59; O 94: 3.38 0.22 -2.08", "O": "atom 94", "is": "the most changed O within 4 Å", "neighbours_(and_how_many_O_each_metal_has)": "Ga at 1.93 Å (4 O), Zn at 2.02 Å (4 O), Zn at 2.02 Å (4 O), In at 2.11 Å (4 O)", "from_the_defect_Å": 3.98, "in_the_perfect_film": "Zn at 1.98 Å (4 O), Zn at 2.02 Å (5 O), Ga at 2.03 Å (5 O), In at 2.07 Å (4 O)", "moved_from_there_Å": 0.06, "initial-state_shift_in_r²SCAN_eV": 0.41, "of_which_the_change_from_the_perfect_film_eV": 0.44, "absorption_in_the_perfect_film": {"cross-section_in_Mb_at_every_0.5_eV_from_528_eV": {"r²SCAN, whole hole": "0.00 0.00 0.00 0.00 0.00 0.01 0.04 0.11 0.23 0.37 0.58 0.81 0.91 0.92 0.96 0.94 0.87 0.76 0.61 0.60 0.69 0.70 0.67 0.66 0.69 0.64 0.53 0.46 0.45 0.50 0.58 0.62 0.58 0.48 0.39 0.33 0.30 0.31 0.31 0.33 0.32", "r²SCAN, half a hole": "0.00 0.00 0.00 0.00 0.00 0.02 0.06 0.15 0.26 0.38 0.54 0.70 0.81 0.95 1.04 1.00 0.97 0.88 0.76 0.72 0.77 0.81 0.82 0.87 0.87 0.78 0.66 0.59 0.58 0.62 0.70 0.76 0.71 0.62 0.51 0.42 0.38 0.37 0.38 0.38 0.36", "LAK, whole hole": "0.00 0.00 0.00 0.00 0.00 0.01 0.05 0.13 0.26 0.44 0.66 0.81 0.81 0.85 0.94 0.91 0.82 0.69 0.56 0.59 0.67 0.69 0.65 0.63 0.65 0.61 0.52 0.45 0.44 0.48 0.56 0.61 0.57 0.47 0.38 0.32 0.30 0.30 0.31 0.32 0.32"}, "peaks_in_eV_(and_Mb)": {"r²SCAN, whole hole": "535.1 (0.97), 538.3 (0.71), 540.0 (0.69), 543.5 (0.62)", "r²SCAN, half a hole": "535.0 (1.04), 539.7 (0.89), 543.5 (0.76)", "LAK, whole hole": "535.1 (0.95), 538.4 (0.69), 543.5 (0.61)"}, "edge_eV": {"r²SCAN, whole hole": 532.09, "r²SCAN, half a hole": 531.98, "LAK, whole hole": 531.98}, "mean_energy_eV": {"r²SCAN, whole hole": 538.85, "r²SCAN, half a hole": 539.17, "LAK, whole hole": 538.8}}, "absorption_with_the_defect": {"cross-section_in_Mb_at_every_0.5_eV_from_528_eV": {"r²SCAN, whole hole": "0.00 0.00 0.00 0.00 0.00 0.00 0.01 0.06 0.15 0.28 0.51 0.76 0.92 0.90 0.85 0.99 1.10 1.08 0.97 0.82 0.65 0.53 0.57 0.65 0.71 0.67 0.56 0.47 0.42 0.41 0.45 0.51 0.54 0.48 0.38 0.32 0.29 0.27 0.28 0.31 0.33", "r²SCAN, half a hole": "0.00 0.00 0.00 0.00 0.00 0.00 0.03 0.10 0.20 0.32 0.47 0.64 0.76 0.80 0.89 1.04 1.15 1.17 1.09 1.01 0.79 0.69 0.74 0.90 0.96 0.83 0.71 0.61 0.52 0.52 0.58 0.66 0.66 0.57 0.47 0.41 0.35 0.34 0.35 0.36 0.36", "LAK, whole hole": "0.00 0.00 0.00 0.00 0.00 0.00 0.02 0.08 0.17 0.33 0.58 0.81 0.88 0.80 0.82 0.98 1.02 0.99 0.88 0.77 0.62 0.53 0.58 0.63 0.67 0.63 0.53 0.46 0.41 0.40 0.44 0.50 0.53 0.47 0.37 0.31 0.28 0.27 0.28 0.31 0.32"}, "peaks_in_eV_(and_Mb)": {"r²SCAN, whole hole": "534.2 (0.93), 536.1 (1.10), 540.1 (0.71), 543.9 (0.54)", "r²SCAN, half a hole": "536.3 (1.18), 539.9 (0.96), 543.7 (0.68)", "LAK, whole hole": "533.9 (0.89), 535.9 (1.02), 540.0 (0.67), 543.9 (0.53)"}, "edge_eV": {"r²SCAN, whole hole": 532.39, "r²SCAN, half a hole": 532.23, "LAK, whole hole": 532.28}, "mean_energy_eV": {"r²SCAN, whole hole": 538.74, "r²SCAN, half a hole": 539.1, "LAK, whole hole": 538.7}}, "change_from_the_perfect_film_eV": {"edge": {"r²SCAN, whole hole": 0.3, "r²SCAN, half a hole": 0.25, "LAK, whole hole": 0.3}, "mean energy": {"r²SCAN, whole hole": -0.11, "r²SCAN, half a hole": -0.08, "LAK, whole hole": -0.1}}, "run_times": ["r²SCAN ground state, with core levels and field gradients, in VASP, 2 runs (167 to 168 atoms): 686 to 778 s each on 16 vCPUs (Intel Xeon).", "r²SCAN single point with a core hole, and its absorption at that density, in VASP, 2 runs (167 to 168 atoms): 2,520 to 3,560 s each on 16 vCPUs (AMD EPYC, Intel Xeon).", "r²SCAN single point with half a core hole, and its absorption at that density, in VASP, 2 runs (167 to 168 atoms): 1,495 to 3,512 s each on 16 vCPUs (AMD EPYC, Intel Xeon).", "LAK single point with a core hole, and its absorption at that density, in VASP, 2 runs (167 to 168 atoms): 2,987 to 4,533 s each on 16 vCPUs (AMD EPYC, Intel Xeon).", "LAK ground state, with core levels and field gradients, in VASP, 2 runs (167 to 168 atoms): 734 to 912 s each on 16 vCPUs (AMD EPYC)."]}